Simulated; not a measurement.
{"formula": "C22H34N2Ni2O20", "space_group": "P-1", "property": "refractive index and optical absorption", "method": {"name": "r²SCAN+rVV10 by independent particles, moved to HSE06's gap, without excitons, local fields, phonons or spin–orbit coupling", "program": "dft", "known_error": "We have no test on magnets, and in our tests on 54 other crystals with direct gaps over 1.2 eV, it missed the refractive index measured below the gap by 3% on average."}, "notes": ["In a magnet one shift for all transitions is crude, and those within an ion's own shell, which colour many such crystals, are missing. Local fields would lower the index and the absorption most for light polarised perpendicular to its chains.", "The onsets share the error of HSE06's gap. In our tests on 44 magnetic insulators of 3d metals, HSE06 missed the measured gap, mostly an edge of absorption, by 0.7 eV on average, and was usually too wide.", "Coordinates of k are in the reciprocal axes of the conventional cell.", "The remaining notes are on the crystal's structure and ground state.", "Without a U, the gap in r²SCAN+rVV10 of a compound with moments on an open d shell can be several times too narrow.", "r²SCAN+rVV10 can choose the wrong magnetic order, or give one to a crystal that really has none."], "caution": "The crystal's structure or ground state is in some doubt; see the notes after the results.", "structure": {"cell": {"a": 6.998, "b": 10.421, "c": 10.348, "alpha": 111.05, "beta": 90.03, "gamma": 102.02}, "sites": [["N", "2i", 0.0189, 0.0199, 0.6446], ["H", "2i", 0.0397, 1.0042, 0.2723], ["H", "2i", 0.0863, 0.1899, 0.4899], ["H", "2i", 0.0827, 0.3224, 0.8307], ["H", "2i", 0.1375, 0.8209, 0.328], ["H", "2i", 0.1556, 0.0907, 0.6798], ["H", "2i", 0.1589, 0.8092, 0.7971], ["H", "2i", 0.1605, 0.8508, 0.5782], ["H", "2i", 0.2618, 0.4083, 0.3343], ["H", "2i", 0.2638, 0.9947, 0.4333], ["H", "2i", 0.2639, 0.1453, 0.1793], ["H", "2i", 0.2893, 0.9668, 0.8357], ["H", "2i", 0.3221, -0.0058, 0.1455], ["H", "2i", 0.3152, 0.3998, 0.4769], ["H", "2i", 0.3301, 0.7637, 0.9405], ["H", "2i", 0.4069, 0.5601, 0.2234], ["H", "2i", 0.4365, 0.2687, 0.5899], ["H", "2i", 0.4314, 0.6343, 0.4766], ["Ni", "1a", 0, 0, 0], ["Ni", "1g", 0, 0.5, 0.5], ["C", "2i", 0.0516, 0.8889, 0.5354], ["C", "2i", 0.1227, 0.9188, 0.4091], ["C", "2i", 0.1181, 0.5296, 0.7323], ["C", "2i", 0.1642, 0.4218, 0.9042], ["C", "2i", 0.1962, 0.5416, 0.8702], ["C", "2i", 0.2033, 0.2967, 0.064], ["C", "2i", 0.2367, 0.4282, 0.0319], ["C", "2i", 0.3012, 0.6697, 0.9657], ["C", "2i", 0.344, 0.5561, 0.1261], ["C", "2i", 0.3761, 0.6774, 0.0938], ["C", "2i", 0.4945, 0.1867, 0.8115], ["O", "2i", 0.0225, 0.4118, 0.648], ["O", "2i", 0.1034, 0.1854, 0.9734], ["O", "2i", 0.1463, 0.6361, 0.6957], ["O", "2i", 0.1588, 0.9098, 0.8405], ["O", "2i", 0.2123, 0.0425, 0.1577], ["O", "2i", 0.2611, 0.4593, 0.436], ["O", "2i", 0.278, 0.3036, 0.1783], ["O", "2i", 0.391, 0.1889, 0.7126], ["O", "2i", 0.4462, 0.2952, 0.508], ["O", "2i", 0.4916, 0.0778, 0.8391]], "relaxed_in": "r²SCAN+rVV10", "starting_structure": "a measured one from the Crystallography Open Database"}, "values": {"refractive_index_at_long_wavelengths": 1.66, "electronic_permittivity": 2.77, "refractive_index_at_589_nm": 1.69, "refractive_index_at_589_nm_by_polarisation": {"at 27° from a": 1.5, "at 25° from b": 1.77, "at 25° from c": 1.78}, "birefringence_at_long_wavelengths": 0.253, "birefringence_at_589_nm": 0.277, "abbe_number": 35, "onset_of_direct_absorption_at_1_per_μm_eV": 4.58, "onset_above_band_gap_eV": 0.08, "onset_of_direct_absorption_at_10_per_μm_eV": 5.6, "direct_absorption_at_589_nm_per_μm": 0, "efficiency_of_an_ideal_solar_cell_0.5_μm_thick_by_direct_absorption_percent": 0.0}, "ground_state": {"method": "r²SCAN+rVV10", "program": "dft", "energy_above_hull_meV_per_atom": 106, "magnetic_order": "ferrimagnetic", "kind_of_order_is_decided_in_this_method": false}, "notes_on_the_results": {"notes": ["Every transition is moved up by 1.67 eV, which makes the least direct gap 4.55 eV, as in HSE06. The band gap in HSE06 is 4.50 eV, and without phonons nothing is absorbed between the two.", "The transition across r²SCAN+rVV10's least direct gap, at the zone-boundary point k = (0.5, 0, 0), is weak: its Kane energy 2|p|²/m is 0.03 eV, as a mean over polarisations. That is summed over the 2 transitions within about 0.03 eV of the lowest. The first transition at that point whose mean Kane energy is 1 eV or more lies 1.09 eV higher.", "Some polarisation reaches 1 per μm at 4.56 eV, and at 5.61 eV all of them do, a spread of 1.05 eV. The first polarisation lies at 24° from b and the last at 28° from a, 87° apart. In between, the strongest absorption falls back to 0.87 per μm, at 4.75 eV.", "Up to 12 eV, the mean ε₂, smoothed by 0.1 eV, has peaks of 3.5 at 6.6 eV and 1.5 at 10.3 eV.", "The remaining notes are on the crystal's structure and ground state.", "The magnetic order is undecided, since the lowest states are too close to rank with confidence."]}, "run_times": {"this_property": ["HSE06 single point with band energies (80 atoms, 12 k-points, bands at 6 k-points, spin-polarised): 81 s on 32 vCPUs (AMD EPYC).", "r²SCAN+rVV10 single point with independent-particle optics (80 atoms, 72 k-points, 331 bands, k·p interpolation between the k-points, spin-polarised): 4.7 min on 16 vCPUs (AMD EPYC).", "r²SCAN+rVV10 single point with independent-particle optics (80 atoms, 72 k-points, 1 k-point for the optics, 118 empty bands, spin-polarised): 3.6 min on 16 vCPUs (AMD EPYC).", "Together these used 2.9 vCPU-hours."]}}